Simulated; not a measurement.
{"formula": "C10H10Br2Cl6N2Sn", "space_group": "P2_1/c", "property": "Mössbauer parameters", "of": {"nucleus": "119Sn"}, "method": {"name": "r²SCAN+rVV10", "program": "dft", "known_error": "In our tests its isomer shifts missed 27 measured ones by 0.12 mm/s on average, and its splittings were typically a quarter off, and too large for tin(II)."}, "notes": ["The parameters are for atoms at rest. Velocities are for the γ ray of 23.87 keV. The splitting has the sign of eQVzz, for the excited level's tabulated quadrupole moment Q of −132 mb (Stone, IAEA, INDC(NDS)-0833, 2021).", "The isomer shift is against CaSnO₃ or SnO₂, from the density at the nucleus by a straight line that is fitted to the measured shifts of 27 sites. How well it ranks similar crystals hasn't been tested.", "Spin–orbit coupling is left out, which can move the gradients at and beside Sn. In our tests it moved some heavy elements' by next to nothing, and Bi's in Bi₂Se₃ by over half.", "The remaining notes are on the crystal's structure and ground state.", "In a crystal of molecules, the gap in r²SCAN+rVV10 was typically 35 to 45% narrower than by G₀W₀ in our tests."], "values": {"sites": {"Sn": {"isomer_shift_mm_per_s": 0.67, "quadrupole_splitting_mm_per_s": -0.28, "Vzz_1e21_V_per_m2": 3.32, "asymmetry": 0.33, "Vzz_axis": "towards a neighbouring Cl"}}}, "structure": {"cell": {"a": 8.929, "b": 10.678, "c": 11.102, "beta": 118.15}, "sites": [["N", "4e", 0.2628, 0.1862, 0.4101], ["H", "4e", 0.1414, 0.1538, 0.3501], ["H", "4e", 0.2284, 0.1801, 0.7663], ["H", "4e", 0.2778, 0.7118, 0.382], ["H", "4e", 0.3915, 0.6151, 0.7988], ["H", "4e", 0.468, 0.6034, 0.6005], ["Sn", "2a", 0, 0, 0], ["C", "4e", 0.3199, 0.2195, 0.8628], ["C", "4e", 0.3613, 0.1278, 0.5285], ["C", "4e", 0.4093, 0.7402, 0.4412], ["C", "4e", 0.4714, 0.663, 0.8936], ["C", "4e", 0.4855, 0.1799, 0.9366], ["Br", "4e", 0.2606, -0.0014, 0.5782], ["Cl", "4e", 0.0536, 0.5277, 0.3022], ["Cl", "4e", 0.0926, 0.7152, 0.5731], ["Cl", "4e", 0.2897, 0.0756, 0.1357]], "relaxed_in": "r²SCAN+rVV10", "starting_structure": "a measured one from the Crystallography Open Database"}, "ground_state": {"method": "r²SCAN+rVV10", "program": "dft", "energy_above_hull_meV_per_atom": 195, "magnetic_order": "none"}, "notes_on_the_results": {"notes": ["By Löwdin's projections, Sn's valence shell holds 1.05 s and 1.76 p electrons, of which the p orbital along the axis of Vzz holds 0.59 electrons, and the two across it 0.59 each on average. These counts move charge from anions to cations, so they compare only between sites with like neighbours, and to about 0.03 electron. In our tests an imbalance of under 0.2 electron followed the gradient poorly. In a few test crystals an s electron was worth about +3.6 mm/s of shift, and a p electron −0.4."]}, "run_times": {"this_property": ["r²SCAN+rVV10 single point with electric field gradients (62 atoms, 48 k-points): 38 s on 16 vCPUs (Intel Xeon).", "r²SCAN+rVV10 single point (62 atoms, 48 k-points): 67 s on 16 vCPUs (Intel Xeon).", "Together these used 28 vCPU-minutes."]}}